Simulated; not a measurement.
{"material": "amorphous SiO₂/largely crystalline HfO₂ with an oxide layer of 75% Sr and 25% Zr", "family": "dipole layers between amorphous silica and largely crystalline hafnia", "design": {"dopant": "Sr", "codopant": "Zr", "share": 25}, "added_cations_1e14_per_cm2": {"Sr": 5.44, "Zr": 1.81}, "method": "Learned potentials made this structure. NEP89 quenched the two films, and PET-MAD relaxed them, and then, with every mass set to 25 u, melted the middle of the stack at 5000 K, held it at 3200 K for 4.5 ps, cooled it to 1400 K in 9 ps and then to 100 K, and relaxed it. r²SCAN at 500 eV (PAW, Γ point, dipole correction) then relaxed it for up to 12 steps, towards 0.12 eV/Å. Atoms tagged 0 stayed where the potentials put them, and those tagged 2 moved as one body. The undoped stacks' and crystalline oxides' values were calculated beforehand in the DFT code, with the same PAW files. A threshold shift is the vacuum step of a blank, which is the same stack with a layer of HfO₂, less this stack's.", "check_against_measurements": "This method missed its check: for six elements, differences between mean shifts were 0.32 V off, where 0.25 was allowed and predicting no change gives 0.44. That supports a large change's direction, and not its size. The other quantities are unchecked. Measured with Sr alone, in other stacks: the most negative of five caps of unknown dose (Kirsch et al., Applied Physics Letters, 2008), whose shifts were 0.25 to 0.6 V in size (Sivasubramani et al., VLSI Symposium 2007). No measured shift was compared for Zr.", "limits": "There is no silicon channel, gate metal or fixed charge, and the layer was put at the interface by hand. The potentials have no explicit long-range electrostatics. PET-MAD's energies favour large dipoles more than r²SCAN's do, so it probably exaggerates differences between layers. The slab's free faces can set its gap. The melt's height is fixed by an assumed volume for each oxide, which the added thickness mostly repeats.", "note": "This is one small glass. Its step scatters from glass to glass by 0.6 to 1.2 V, depending on the layer, so only the mean of many is a prediction. A state's shares are as the DFT code divides it among the atoms, and another division would give other shares.", "zero_of_the_shifts": "The blank only adds HfO₂ to HfO₂, which should shift nothing, yet its vacuum step lies 0.26 ± 0.05 V from that of the stack with no layer, for an unknown cause. So the zero of these shifts is unsure by about that much, and those from the blank were mostly more negative than the measured ones.", "threshold_shift_of_all_cells_V": {"mean": -1.057, "standard_error": 0.075, "cells": 128, "mean_from_the_stack_with_no_layer": -0.793}, "r2SCAN": {"vacuum_step_hafnia_less_silica_eV": -0.759, "slab_gap_eV": 4.135, "highest_filled_state_shares": {"Si": 0.0, "O": 0.95, "Hf": 0.05, "Sr": 0.0, "Zr": 0.0}, "lowest_empty_state_shares": {"Si": 0.03, "O": 0.54, "Hf": 0.2, "Sr": 0.22, "Zr": 0.01}, "threshold_shift_V": -1.324, "largest_force_left_eV_per_angstrom": 0.076, "dopants": {"Sr": {"effective_coordination_number": 4.71, "oxygen_bond_angstrom": 2.504, "share_of_its_oxygens_on_Si": 0.62, "share_of_its_oxygens_on_Hf": 0.35}, "Zr": {"effective_coordination_number": 5.13, "oxygen_bond_angstrom": 2.08, "share_of_its_oxygens_on_Si": 0.3, "share_of_its_oxygens_on_Hf": 0.5}}, "Si_O_Si_bridges": 44, "oxygens_on_one_Si": 9, "O_O_bonds": 0}, "structure_from_the_learned_potentials": {"cell_angstrom": [10.5, 10.5, 29.0], "elements": "Si Si Si O O Si O Si O O O O O Si O Si O Si O O O Si O O Si O O O O O Si Si Si O Si Si O Si O O O O Si O Si O O O O O Si Si O O O Si Si O O O Si O O Si O O O O O O O O Hf O O O Hf O O O O O O O O O O O Hf Hf O O O O Hf O Hf Hf Hf Hf Hf O O O O Hf O Hf O Hf Hf O O O O Hf O O Hf O Hf Hf Hf O O Hf Hf O Hf Hf O O O O Hf O O O O O O O O O O O O O O Sr O O Sr O Sr Zr Sr O Sr O Zr Sr", "tags": "100000100111101010100010000011111100110000011010001111111110111101101000122212212212222111111221112121211212122211211122211221112212212111221221111111111111111111", "positions_angstrom": [[3.78, 6.49, 11.932], [4.351, 6.326, 8.786], [2.448, 8.462, 7.937], [2.838, 4.144, 6.097], [7.627, 9.33, 5.239], [5.653, 1.527, 7.686], [5.25, 0.641, 8.973], [7.677, 0.293, 5.933], [6.146, 0.677, 6.367], [9.592, 2.316, 12.457], [5.829, 10.044, 12.796], [3.937, 6.281, 10.336], [2.306, 6.817, 12.439], [7.079, 5.138, 6.039], [7.551, 1.149, 13.662], [1.261, 4.443, 6.347], [2.365, 4.077, 10.13], [0.442, 7.311, 6.287], [3.912, 9.786, 10.932], [1.574, 8.473, 6.553], [0.241, 3.421, 5.545], [9.214, 2.897, 5.862], [9.231, 8.197, 16.21], [8.537, 1.519, 5.203], [8.112, 7.9, 5.869], [5.745, 7.101, 8.627], [7.882, 7.853, 7.49], [10.353, 6.924, 7.738], [10.451, 3.263, 10.251], [0.226, 0.453, 11.07], [0.002, 7.38, 9.278], [9.356, 10.185, 10.526], [9.147, 8.078, 14.584], [0.326, 5.935, 10.083], [7.291, 6.694, 8.479], [4.309, 4.074, 6.775], [8.305, 9.941, 11.72], [7.406, 10.148, 13.029], [3.362, 9.729, 8.285], [4.557, 2.524, 7.088], [8.149, 4.062, 5.478], [8.451, 0.153, 7.351], [8.473, 1.536, 8.22], [9.744, 8.687, 10.032], [3.848, 0.137, 9.551], [7.405, 5.312, 7.631], [1.461, 8.221, 9.246], [3.285, 7.091, 7.851], [7.002, 2.208, 8.289], [9.685, 7.836, 5.435], [4.427, 9.297, 12.46], [8.908, 2.013, 13.916], [8.191, 6.565, 9.793], [2.947, 1.469, 9.799], [9.84, 1.242, 14.995], [0.264, 2.095, 11.394], [5.055, 3.789, 12.759], [8.834, 0.93, 9.66], [1.776, 2.327, 11.925], [4.376, 4.826, 8.21], [2.952, 2.735, 10.839], [4.809, 7.718, 12.312], [4.58, 2.92, 14.029], [0.896, 4.455, 9.568], [0.984, 4.418, 7.966], [6.591, 4.152, 12.638], [3.245, 9.549, 13.487], [9.368, 2.627, 7.46], [0.025, 6.559, 18.292], [7.318, 6.586, 5.305], [1.026, 5.926, 5.709], [5.529, 4.662, 5.85], [1.39, 9.951, 19.654], [3.884, 6.477, 21.975], [6.371, 1.231, 23.734], [3.884, 9.977, 21.977], [6.683, 3.012, 19.669], [6.413, 6.478, 21.777], [1.166, 6.473, 21.798], [2.778, 6.636, 18.018], [6.37, 4.728, 23.731], [3.571, 1.223, 23.795], [5.266, 1.161, 20.051], [8.81, 8.225, 23.797], [1.125, 4.724, 23.754], [6.371, 8.234, 23.727], [9.14, 2.97, 21.983], [2.884, 2.984, 18.004], [6.665, 9.983, 19.652], [3.99, 8.22, 18.588], [5.287, 8.245, 20.156], [0.069, 4.649, 20.094], [2.781, 9.855, 18.026], [6.412, 9.984, 21.773], [2.422, 6.474, 23.378], [7.8, 1.222, 20.015], [1.444, 6.509, 19.675], [9.312, 4.77, 18.462], [10.258, 1.222, 22.278], [9.226, 1.226, 18.603], [7.663, 9.975, 23.362], [0.024, 10.02, 18.102], [1.167, 9.975, 21.797], [5.298, 6.568, 18.145], [2.569, 8.241, 20.023], [2.422, 2.973, 23.377], [7.79, 8.247, 19.707], [10.255, 4.722, 22.28], [7.796, 4.727, 19.91], [7.663, 6.475, 23.364], [2.422, 9.974, 23.378], [9.14, 9.973, 21.981], [0.012, 8.31, 20.094], [2.522, 1.207, 19.812], [6.415, 2.973, 21.775], [1.489, 2.974, 19.618], [5.348, 3.039, 18.216], [0.146, 2.811, 18.049], [7.663, 2.971, 23.364], [3.57, 8.224, 23.794], [5.002, 4.727, 22.258], [4.055, 4.789, 18.311], [6.672, 6.453, 19.629], [1.168, 2.968, 21.795], [3.886, 2.976, 21.979], [9.253, 8.18, 18.263], [4.033, 1.208, 18.363], [7.982, 10.197, 17.967], [5.001, 8.228, 22.256], [5.003, 1.227, 22.257], [4.434, 1.277, 16.376], [1.126, 8.226, 23.755], [8.809, 4.721, 23.795], [1.722, 1.759, 15.962], [10.256, 8.225, 22.28], [5.277, 4.787, 20.096], [0.025, 1.217, 20.15], [8.779, 3.45, 14.584], [1.127, 1.226, 23.755], [8.813, 1.221, 23.796], [2.556, 4.75, 19.765], [9.14, 6.474, 21.985], [3.569, 4.726, 23.792], [5.332, 9.851, 18.097], [8.011, 6.367, 18.003], [1.634, 4.046, 14.915], [7.868, 9.166, 14.226], [4.021, 4.73, 16.257], [0.065, 8.598, 14.008], [6.499, 0.155, 16.043], [8.642, 6.67, 13.981], [9.741, 4.772, 16.519], [7.54, 5.233, 15.585], [8.131, 2.92, 18.099], [8.463, 5.32, 11.88], [0.165, 3.126, 15.83], [2.471, 6.156, 14.861], [4.404, 2.997, 11.44], [1.12, 10.057, 15.814], [4.207, 5.218, 12.86], [3.384, 2.875, 15.651], [1.4, 8.924, 12.059]]}, "structure_after_r2SCAN": {"cell_angstrom": [10.5, 10.5, 29.0], "elements": "Si Si Si O O Si O Si O O O O O Si O Si O Si O O O Si O O Si O O O O O Si Si Si O Si Si O Si O O O O Si O Si O O O O O Si Si O O O Si Si O O O Si O O Si O O O O O O O O Hf O O O Hf O O O O O O O O O O O Hf Hf O O O O Hf O Hf Hf Hf Hf Hf O O O O Hf O Hf O Hf Hf O O O O Hf O O Hf O Hf Hf Hf O O Hf Hf O Hf Hf O O O O Hf O O O O O O O O O O O O O O Sr O O Sr O Sr Zr Sr O Sr O Zr Sr", "tags": "100000100111101010100010000011111100110000011010001111111110111101101000122212212212222111111221112121211212122211211122211221112212212111221221111111111111111111", "positions_angstrom": [[4.001, 6.63, 11.928], [4.351, 6.326, 8.786], [2.448, 8.462, 7.937], [2.838, 4.144, 6.097], [7.627, 9.33, 5.239], [5.653, 1.527, 7.686], [5.294, 0.594, 8.948], [7.677, 0.293, 5.933], [6.146, 0.677, 6.367], [10.054, 2.098, 12.65], [5.839, 10.355, 12.72], [3.941, 6.423, 10.324], [2.573, 6.869, 12.579], [7.079, 5.138, 6.039], [7.675, 1.481, 13.526], [1.261, 4.443, 6.347], [2.43, 4.182, 10.08], [0.442, 7.311, 6.287], [3.857, 9.952, 10.938], [1.574, 8.473, 6.553], [0.241, 3.421, 5.545], [9.214, 2.897, 5.862], [9.674, 8.656, 15.928], [8.537, 1.519, 5.203], [8.112, 7.9, 5.869], [5.745, 7.101, 8.627], [7.882, 7.853, 7.49], [10.353, 6.924, 7.738], [10.568, 3.272, 10.333], [0.391, 0.471, 10.935], [-0.208, 7.35, 9.288], [9.438, 10.271, 10.533], [9.252, 8.488, 14.362], [0.329, 5.942, 10.112], [7.291, 6.694, 8.479], [4.309, 4.074, 6.775], [8.315, 10.137, 11.672], [7.425, 10.458, 12.952], [3.362, 9.729, 8.285], [4.557, 2.524, 7.088], [8.149, 4.062, 5.478], [8.451, 0.153, 7.351], [8.473, 1.536, 8.22], [9.745, 8.75, 10.084], [3.85, 0.197, 9.498], [7.405, 5.312, 7.631], [1.392, 8.206, 9.204], [3.285, 7.091, 7.851], [7.002, 2.208, 8.289], [9.685, 7.836, 5.435], [4.478, 9.5, 12.444], [9.042, 2.305, 13.895], [8.441, 6.676, 9.644], [3.026, 1.596, 9.607], [9.669, 1.707, 15.285], [0.511, 2.065, 11.387], [5.36, 3.887, 12.443], [8.914, 1.001, 9.646], [2.042, 2.329, 11.835], [4.376, 4.826, 8.21], [3.102, 2.836, 10.684], [4.955, 7.95, 12.228], [4.86, 3.069, 13.735], [0.929, 4.491, 9.574], [0.984, 4.418, 7.966], [6.899, 4.092, 12.171], [3.288, 9.622, 13.493], [9.368, 2.627, 7.46], [0.491, 6.956, 17.954], [7.318, 6.586, 5.305], [1.026, 5.926, 5.709], [5.529, 4.662, 5.85], [1.857, 10.373, 19.332], [4.382, 6.9, 21.66], [6.869, 1.654, 23.419], [4.382, 10.399, 21.662], [7.166, 3.413, 19.368], [6.912, 6.9, 21.462], [1.664, 6.896, 21.483], [3.235, 7.071, 17.637], [6.868, 5.151, 23.416], [4.07, 1.646, 23.48], [5.761, 1.593, 19.762], [9.309, 8.648, 23.482], [1.624, 5.146, 23.439], [6.869, 8.656, 23.412], [9.639, 3.393, 21.668], [3.3, 3.366, 17.66], [7.158, 10.393, 19.37], [4.457, 8.642, 18.28], [5.766, 8.641, 19.835], [0.559, 5.08, 19.786], [3.258, 10.282, 17.764], [6.911, 10.407, 21.458], [2.921, 6.897, 23.063], [8.298, 1.637, 19.678], [1.91, 6.922, 19.344], [9.755, 5.209, 18.177], [10.756, 1.645, 21.962], [9.696, 1.644, 18.228], [8.162, 10.398, 23.047], [0.508, 10.434, 17.775], [1.666, 10.398, 21.482], [5.762, 6.959, 17.809], [3.051, 8.635, 19.704], [2.921, 3.396, 23.062], [8.274, 8.653, 19.456], [10.754, 5.145, 21.965], [8.273, 5.154, 19.613], [8.162, 6.898, 23.049], [2.921, 10.397, 23.063], [9.638, 10.396, 21.666], [0.503, 8.718, 19.764], [2.983, 1.642, 19.531], [6.914, 3.396, 21.46], [1.937, 3.402, 19.295], [5.811, 3.423, 17.917], [0.589, 3.303, 17.707], [8.162, 3.394, 23.048], [4.069, 8.647, 23.479], [5.5, 5.15, 21.943], [4.552, 5.152, 17.999], [7.13, 6.882, 19.329], [1.666, 3.391, 21.48], [4.384, 3.398, 21.664], [9.704, 8.616, 17.983], [4.475, 1.604, 18.103], [8.469, 10.549, 17.722], [5.499, 8.651, 21.941], [5.501, 1.649, 21.942], [4.77, 1.663, 16.118], [1.625, 8.648, 23.44], [9.308, 5.144, 23.48], [1.954, 2.132, 15.419], [10.755, 8.647, 21.965], [5.757, 5.197, 19.771], [0.492, 1.662, 19.79], [9.051, 3.89, 14.131], [1.625, 1.649, 23.44], [9.311, 1.644, 23.481], [3.035, 5.17, 19.41], [9.639, 6.897, 21.67], [4.068, 5.149, 23.478], [5.798, 10.284, 17.836], [8.455, 6.819, 17.721], [2.017, 4.599, 14.894], [7.873, 9.508, 14.196], [4.59, 5.051, 15.955], [-0.015, 9.115, 13.534], [6.975, 0.729, 15.913], [8.714, 7.042, 13.891], [9.962, 5.182, 16.2], [7.68, 5.587, 15.524], [8.56, 3.347, 17.8], [8.728, 5.46, 11.96], [0.469, 3.608, 15.54], [2.986, 6.661, 15.03], [4.581, 3.146, 11.167], [1.32, 10.411, 15.328], [4.705, 5.389, 12.656], [3.697, 3.21, 15.364], [1.531, 8.815, 11.779]]}, "run_times": ["melt and quench of 2 cells with the learned potential PET-MAD, 64 runs (162 atoms): 3,407 to 6,170 s each on 4 vCPUs (AMD EPYC).", "r²SCAN relaxation, 128 runs (162 atoms): 111 to 1,262 s each on 16 vCPUs (AMD EPYC, Intel Xeon).", "HSE06 single point, 4 runs (162 atoms): 439 to 702 s each on 16 vCPUs (AMD EPYC)."]}